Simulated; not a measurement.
{"formula": "AlCrSe3", "space_group": "P2_1/m", "property": "refractive index and optical absorption", "method": {"name": "r²SCAN+rVV10 by independent particles, moved to HSE06's gap, without excitons, local fields, phonons or spin–orbit coupling", "program": "dft", "known_error": "We have no test on magnets, and in our tests on 54 other crystals with direct gaps over 1.2 eV, it missed the refractive index measured below the gap by 3% on average."}, "notes": ["In a magnet one shift for all transitions is crude, and those within an ion's own shell, which colour many such crystals, are missing. Local fields would lower the index and the absorption most for light polarised perpendicular to its layers. In our tests on four layered semiconductors, that index less the one within the layers was 0.2 to 0.6 too high, so a large birefringence may be half the real one, and a small one many times too small or of the wrong sign.", "HSE06 can open a false gap in a magnetic chalcogenide, pnictide or intermetallic compound of V, Cr, Fe, Co or Ni that is really a metal, or make a real gap far too wide: in one of our tests three times the measured one.", "The onsets share the error of HSE06's gap. In our tests on 44 magnetic insulators of 3d metals, HSE06 missed the measured gap, mostly an edge of absorption, by 0.7 eV on average, and was usually too wide.", "The remaining notes are on the crystal's structure and ground state.", "Without a U, the gap in r²SCAN+rVV10 of a compound with moments on an open d shell can be several times too narrow.", "r²SCAN+rVV10 can choose the wrong magnetic order, or give one to a crystal that really has none."], "caution": "Some of these results are doubtful; see the notes after them.", "values": {"refractive_index_at_long_wavelengths": 2.74, "electronic_permittivity": 7.49, "refractive_index_at_589_nm": 3.26, "refractive_index_at_589_nm_by_polarisation": {"at 23° from c": 3.07, "at 30° from a": 3.25, "along b": 3.44}, "birefringence_at_long_wavelengths": 0.151, "birefringence_at_589_nm": 0.371, "abbe_number": null, "onset_of_direct_absorption_at_1_per_μm_eV": 2.07, "onset_above_band_gap_eV": 0.29, "onset_of_direct_absorption_at_10_per_μm_eV": 2.43, "direct_absorption_at_589_nm_per_μm": 1.3, "efficiency_of_an_ideal_solar_cell_0.5_μm_thick_by_direct_absorption_percent": 18.7}, "structure": {"cell": {"a": 6.253, "b": 3.726, "c": 10.147, "beta": 96.9}, "sites": [["Al", "2e", 0.0144, 0.25, 0.2468], ["Cr", "2e", 0.5336, 0.25, 0.6635], ["Se", "2e", 0.2659, 0.25, 0.4488], ["Se", "2e", 0.6383, 0.25, 0.2179], ["Se", "2e", 0.8356, 0.25, 0.8573]], "relaxed_in": "r²SCAN+rVV10", "starting_structure": "a calculated one from the Alexandria database"}, "ground_state": {"method": "r²SCAN+rVV10", "program": "dft", "energy_above_hull_meV_per_atom": 60, "magnetic_order": "antiferromagnetic"}, "notes_on_the_results": {"notes": ["Every transition is moved up by 0.50 eV, which makes the least direct gap 1.79 eV, as in HSE06. That is also its band gap, to within 0.02 eV.", "The transition across r²SCAN+rVV10's least direct gap is forbidden or nearly so: its Kane energy 2|p|²/m is under 0.01 eV. The first transition at that point whose mean Kane energy is 1 eV or more lies 1.30 eV higher.", "Some polarisation reaches 1 per μm at 2.00 eV, and at 2.24 eV all of them do, a spread of 0.23 eV. The first polarisation lies at 19° from a and the last nearly perpendicular to the ab plane, 75° apart.", "Up to 9 eV, the mean ε₂, smoothed by 0.1 eV, has peaks of 6.0 at 2.7 eV, 8.2 at 4.1 eV, 7.7 at 5.2 eV and 6.7 at 7.1 eV.", "Light of 589 nm lies above the direct gap, so the index there is the real part of a complex one, which we haven't tested and which can change fast with the wavelength. The mean index rises by 0.3346 from 656 to 486 nm, for an Abbe number of 6.8, which doesn't count, since the crystal absorbs at or near those wavelengths.", "Sunlight (AM1.5G) offers 20.3 mA/cm² above the band gap of 1.78 eV, of which a film 500 nm thick on a mirror, with no reflection at its front, absorbs 13.8. With only the radiative loss of a perfect absorber with that gap, a film's efficiency would be 18.7%.", "The remaining notes are on the crystal's structure and ground state.", "The crystal lies 60 meV per atom above another structure of this formula, one built by analogy with a form of GaCrSe₃, in space group Pnma."]}, "run_times": {"this_property": ["HSE06 single point with band energies (20 atoms, 18 k-points, bands at 7 k-points, spin-polarised): 55 s on 16 vCPUs (AMD EPYC).", "PBEsol+U single point (20 atoms, 6 k-points, spin-polarised): 10 s on 4 vCPUs (AMD EPYC).", "HSE06 single point (20 atoms, 18 k-points, spin-polarised): 43 s on 16 vCPUs (AMD EPYC).", "r²SCAN+rVV10 single point with independent-particle optics (20 atoms, 84 k-points, 42-point k-mesh for the optics, 237 bands, k·p interpolation between the k-points, spin-polarised): 51 s on 16 vCPUs (AMD EPYC).", "r²SCAN+rVV10 single point with independent-particle optics (20 atoms, 84 k-points, 1 k-point for the optics, 50 empty bands, spin-polarised): 62 s on 16 vCPUs (Intel Xeon).", "Together these used 57 vCPU-minutes."]}}